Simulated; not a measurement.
{"fragment": "Ru(cymene)(chd)", "formula": "RuC16H22", "covered_by": "NH*, 6 in the cell, or 3.8 a nm²", "abbreviations": {"cymene": "p-cymene, C10H14", "chd": "1,3-cyclohexadiene, C6H8"}, "face": "Ru(0001)", "about": "Part of a network of reactions for the thermal atomic layer deposition of Ru on itself. The slab was cut from the crystal at rev-vdW-DF2's lattice (a = 2.711, c = 4.276 Å), and is 6.4 Å thick, with its lowest 50% of atoms held. In rev-vdW-DF2's tests of this slab with Cl, CO and an adatom, a finer k-mesh than the energies' moved an energy of adsorption by up to 0.01 eV (0.5%), a wider cell (where the site was the same) by 0.01 eV (0.6%), and more held layers by 0.07 eV (3.3%), where the percentages are of those energies' mean size.", "method": "Plane-wave PAW DFT in our DFT code. rev-vdW-DF2 made the structures and vibrations, from starts that learned potentials proposed, and r²SCAN+rVV10, optB88-vdW and RPBE are single points on those structures. optB88-vdW is close kin to rev-vdW-DF2, so their agreement shows little. RPBE has no dispersion, so it binds large fragments too weakly, to the slab and to each other. A star marks what is adsorbed. Energies are electronic, with no zero-point energy unless they say so. PET-MAD ran with D3 dispersion. The slab is Ru100, with its lowest 50 atoms held, in a cell of 1.59 nm² by 27.5 Å, with a dipole correction. Its k-mesh is 2×2 shifted for structures and 3×3 shifted for energies, which are extrapolated from a Gaussian smearing of 0.2 eV. Each energy had a search for lower electronic states. rev-vdW-DF2's also tested for a magnet, and the other methods have spin only where it found one. In a bond or a structure the slab's atoms are marked (s) and the layer's (l), and z is from the slab's highest atom under the layer alone. Atoms count as bonded within 1.22 times the sum of their covalent radii plus 0.1 Å, and hollows of different stacking aren't told apart. Wavenumbers are with the slab held still, so by the reduced mass the stretch of a bond to one of its atoms is too low, by up to about half where that atom is much the lighter. The layer is held still too, so the stretch of a heavy atom's bond to one of its light atoms can be several times too low. The layer's copies are spectators, and whatever the equation names is added to them. Every structure has that same count, which stay whole on the slab but are arranged anew, and its energy is taken against the layer alone, as its own search arranged it, which needn't be the lowest way. What is added can squeeze the spectators into the rest of a small cell, which can cost more than on a wide face at this coverage. Only a metal atom that is added, bare or in a complex, may bond to spectators, and not if one of its ligands is their like. Any other bond to one counts as another species, and so as another step. Whether such a layer would form, or last at a process's temperature, isn't tested here.", "the_layer_alone_in_rev-vdW-DF2": {"copies_by_their_bonds": {"N to 3 Ru": 6}}, "known_errors": ["Against 9 binding energies of H, O and small molecules on Ru, Rh and Ir, derived from measurements, the mean absolute error was 0.33 eV (29% of the mean size) in rev-vdW-DF2, 0.49 (43%) in r²SCAN+rVV10, 0.33 (29%) in optB88-vdW and 0.29 (25%) in RPBE. In rev-vdW-DF2, all of them were too strong. RPBE's error is mostly that of NH₃ and two alkanes, which it binds too weakly or not at all. In rev-vdW-DF2, 7 differences between them of over 0.2 eV (0.61 on average) were 25% off, and 100% had the right sign. So rev-vdW-DF2 missed our pass mark (0.2 eV and 25%, with differences under 50% off and 85% right in sign). Trends between faces are barely tested. No measured case had a halogen, a precursor or a large ligand, or was on Mo or a compound.", "In all 26 whole reactions that were checked against tabulated enthalpies (of metal halides, carbonyls and RuO₄), all four methods put the way from the gaseous precursor to the film too far uphill, by a mean 1.6 to 1.9 eV a molecule (47% to 57% of the mean size). Their spread doesn't show this error, and how it's shared among the steps is unknown.", "That check is of clean faces. Among spectators only two values were checked, water's binding among O on Ru and CO's barrier to burning among O on Rh (with 0.44 of a layer, against the measured 0.5), and the mean absolute error was 0.18 eV (20% of the mean size) in rev-vdW-DF2, 0.33 (37%) in r²SCAN+rVV10, 0.18 (21%) in optB88-vdW and 0.27 (30%) in RPBE. These are too few for a pass.", "A lower arrangement may exist. A fragment that is no step's reactant has seldom had such a start.", "Of 161 random states and tops on covered faces, a search twice as long from another seed found one lower by over 0.1 eV for 29 (18%), by 1.12 eV at most, and only a higher one for 25. It found one for 1 of the 2 that had none.", "In 14 random cases with no spin in the narrower cells, VASP's r²SCAN+rVV10 gave the saddles' heights over their two ends within 0.008 eV of this program's on average (1.0% of their mean size), and 0.04 eV at worst."], "search": "The learned potential PET-MAD relaxed 56 starts, and then 32 changes to the lowest. The starts brought the free molecule down onto the layer or into a hole in it, or took its poses from the clean face, so a lower form may lie behind a barrier. Another learned potential relaxed the lowest again. DFT relaxed 5 of the proposed structures.", "reaction": "Ru(cymene)(chd)(g) → Ru(cymene)(chd)*", "its_energy_eV": {"covered": {"rev-vdW-DF2": -1.08, "r²SCAN+rVV10": -1.33, "optB88-vdW": -1.34, "RPBE": 0.47, "range": "1.81 eV, 172% of their mean size (0.26 eV without RPBE)", "signs": "differ, but only by RPBE's"}, "clean": {"rev-vdW-DF2": -1.84, "r²SCAN+rVV10": -2.34, "optB88-vdW": -1.76, "RPBE": 1.03}}, "rise_from_the_clean_face_eV": {"rev-vdW-DF2": 0.75, "r²SCAN+rVV10": 1.01, "optB88-vdW": 0.42, "RPBE": -0.57, "range": "1.58 eV, 230% of their mean size (0.59 eV without RPBE)", "signs": "differ, but only by RPBE's"}, "in_rev-vdW-DF2": {"bonded": "no bond to the slab", "bonded_on_the_clean_face": "C to 1 Ru (×3); H to 1 Ru", "bonds_to_the_slab_Å": "none, and the nearest contact is 2.66 Å", "own_bonds_Å": {"Ru1–C6": 2.27, "C2–C6": 1.5, "Ru1–C7": 2.2, "C6–C7": 1.43, "Ru1–C9": 2.23, "C7–C9": 1.42, "Ru1–C11": 2.26, "C9–C11": 1.42, "C11–C12": 1.52, "C12–C14": 1.53, "C12–C18": 1.54, "Ru1–C22": 2.24, "C11–C22": 1.42, "Ru1–C24": 2.24, "C6–C24": 1.42, "C22–C24": 1.42, "Ru1–C26": 2.13, "Ru1–C28": 2.12, "C26–C28": 1.43, "Ru1–C30": 2.21, "C28–C30": 1.44, "C30–C32": 1.52, "C32–C35": 1.53, "Ru1–C38": 2.17, "C26–C38": 1.44, "C35–C38": 1.52}, "bader_charge_e": -0.03, "bader_charges_e": {"Ru1": 0.61, "C2": 0.04, "C6": -0.05, "C7": -0.08, "C9": -0.09, "C11": -0.07, "C12": 0.09, "C14": 0.01, "C18": 0.02, "C22": -0.12, "C24": -0.11, "C26": -0.12, "C28": -0.12, "C30": -0.14, "C32": 0.05, "C35": 0.06, "C38": -0.11}, "work_function_eV": {"the_layer_alone": 4.18, "with_it": 3.85}, "wavenumbers_cm-1": "23 26 30 43 56 58 71 86 95 106 136 162 170 185 201 226 236 253 271 301 324 346 364 381 387 417 420 439 460 516 521 545 563 621 633 667 676 781 797 813 818 830 837 846 862 880 883 895 909 916 923 941 967 985 991 995 1009 1019 1036 1047 1072 1085 1091 1111 1128 1135 1146 1187 1196 1204 1241 1255 1285 1286 1302 1308 1343 1354 1363 1368 1371 1380 1396 1405 1423 1429 1432 1435 1436 1437 1446 1450 1461 1475 1509 2853 2877 2888 2912 2917 2919 2920 2922 2980 2981 2987 3000 3001 3001 3007 3011 3014 3020 3056 3063 3070 3075", "to_the_nearest_spectators_Å": ["H15–H(l) 2.48", "H21–H(l) 2.57", "H34–H(l) 2.66"], "structure_Å": "Ru1 0.00 0.00 4.84; C2 1.14 -3.24 4.70; H3 0.54 -3.51 3.81; H4 0.61 -3.57 5.60; H5 2.09 -3.81 4.64; C6 1.42 -1.77 4.73; C7 1.58 -1.05 5.96; H8 1.47 -1.59 6.91; C9 1.90 0.33 5.96; H10 2.03 0.86 6.91; C11 1.98 1.07 4.75; C12 2.37 2.54 4.78; H13 2.22 2.89 5.82; C14 1.54 3.42 3.85; H15 0.46 3.32 4.07; H16 1.69 3.15 2.79; H17 1.83 4.47 3.96; C18 3.87 2.67 4.44; H19 4.49 2.05 5.11; H20 4.19 3.71 4.54; H21 4.05 2.34 3.40; C22 1.77 0.38 3.52; H23 1.82 0.91 2.57; C24 1.50 -1.02 3.53; H25 1.34 -1.53 2.58; C26 -1.61 0.52 6.14; H27 -1.46 0.54 7.22; C28 -1.92 -0.69 5.44; H29 -2.03 -1.64 5.96; C30 -1.98 -0.53 4.01; H31 -2.07 -1.45 3.42; C32 -2.77 0.66 3.48; H33 -2.72 0.71 2.38; H34 -3.85 0.52 3.73; C35 -2.25 1.96 4.10; H36 -3.08 2.62 4.41; H37 -1.68 2.53 3.34; C38 -1.35 1.65 5.28; H39 -0.91 2.52 5.78; H(l) -0.56 4.44 2.12; H(l) 4.84 4.42 2.13; H(l) -5.87 -0.19 2.16"}, "notes": ["Ru(cymene)(chd)* is bound differently on the clean face (C to 1 Ru (×3); H to 1 Ru), so the two faces' values are of unlike states."], "run_times": ["a search for a fragment's layers with the learned potential PET-MAD (162 atoms): 2,599 s on 16 vCPUs (AMD EPYC).", "anneals by molecular dynamics, and relaxations with a learned potential, and not DFT (112 atoms): 93 s on one shared H100.", "relaxations with a learned potential, and not DFT, 2 runs (112 to 151 atoms): 1 to 2 s each on one shared H100.", "rev-vdW-DF2 relaxation of a slab in our DFT code, 9 runs (112 to 151 atoms): 84 to 1,546 s each on 16 vCPUs (AMD EPYC, Intel Xeon).", "rev-vdW-DF2 single point on a slab in our DFT code, with a search for lower electronic states, 3 runs (112 atoms): 53 to 820 s each on 16 vCPUs (AMD EPYC).", "a search for a fragment's poses with the learned potential PET-MAD (139 atoms): 688 s on 16 vCPUs (AMD EPYC).", "a search for a fragment's poses among spectators with the learned potential PET-MAD (151 atoms): 541 s on 16 vCPUs (AMD EPYC).", "r²SCAN+rVV10 single point on a slab in our DFT code, with a search for lower electronic states, 2 runs (112 to 151 atoms): 317 to 576 s each on 16 vCPUs (AMD EPYC).", "optB88-vdW single point on a slab in our DFT code, with a search for lower electronic states, 2 runs (112 to 151 atoms): 142 to 334 s each on 16 vCPUs (AMD EPYC, Intel Xeon).", "RPBE single point on a slab in our DFT code, with a search for lower electronic states, 2 runs (112 to 151 atoms): 80 to 142 s each on 16 vCPUs (AMD EPYC).", "a run of our DFT code that needed more memory (151 atoms): 312 s on 16 vCPUs (AMD EPYC).", "rev-vdW-DF2 single point on a slab in our DFT code, with a search for lower electronic states (151 atoms): 1,083 s on 32 vCPUs (Intel Xeon).", "rev-vdW-DF2 force constants of an adsorbate by finite differences in our DFT code, 7 runs (151 atoms): 1,259 to 3,990 s each on 16 vCPUs (AMD EPYC, Intel Xeon)."]}